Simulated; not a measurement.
{"formula": "Mg2SnTa2O8", "space_group": "C2/c", "property": "refractive index and optical absorption", "method": {"name": "r²SCAN by independent particles, moved to HSE06's gap, without excitons, local fields, phonons or spin–orbit coupling", "program": "dft", "known_error": "In our tests on 54 crystals with direct gaps over 1.2 eV, it missed the refractive index measured below the gap by 3% on average, while Abbe numbers were about a quarter too high, and absorption near the edge was often only half the measured."}, "notes": ["The onsets share the error of HSE06's gap. In our tests on 25 oxides of early transition metals to which it gave 2 to 4 eV, HSE06 missed the measured gap, mostly an edge of absorption, by 0.4 eV on average, and was usually too wide.", "Coordinates of k are in the reciprocal axes of the conventional cell.", "The remaining notes are on the crystal's structure and ground state.", "In a wide-gap oxide of Ti, V, Nb, Ta, Mo or W, the gap in r²SCAN is typically 0 to 15% below the measured edge of absorption, by our tests."], "caution": "Some of these results are doubtful; see the notes after them.", "values": {"refractive_index_at_long_wavelengths": 2.1, "electronic_permittivity": 4.43, "refractive_index_at_589_nm": 2.17, "refractive_index_at_589_nm_by_polarisation": {"along b": 2.13, "at 17° from c": 2.15, "at 19° from a": 2.23}, "birefringence_at_long_wavelengths": 0.09, "birefringence_at_589_nm": 0.101, "abbe_number": 22, "onset_of_direct_absorption_at_1_per_μm_eV": 4.12, "onset_above_band_gap_eV": 0.13, "onset_of_direct_absorption_at_10_per_μm_eV": 4.19, "direct_absorption_at_589_nm_per_μm": 0, "efficiency_of_an_ideal_solar_cell_0.5_μm_thick_by_direct_absorption_percent": 0.0}, "structure": {"cell": {"a": 20.743, "b": 5.974, "c": 5.256, "beta": 91.94}, "sites": [["Mg", "8f", 0.2303, 0.1411, 0.2442], ["Sn", "4e", 0, 0.1899, 0.25], ["Ta", "8f", 0.1273, 0.3301, 0.7302], ["O", "8f", 0.0694, 0.1166, 0.6172], ["O", "8f", 0.0852, 0.4151, 0.0371], ["O", "8f", 0.1916, 0.3894, 0.4487], ["O", "8f", 0.1964, 0.1459, 0.8789]], "relaxed_in": "r²SCAN", "starting_structure": "a calculated one from the Materials Project"}, "ground_state": {"method": "r²SCAN", "program": "dft", "energy_above_hull_meV_per_atom": 100, "magnetic_order": "none"}, "notes_on_the_results": {"notes": ["Every transition is moved up by 0.79 eV, which makes the least direct gap 4.12 eV, as in HSE06. The band gap in HSE06 is 3.99 eV, and without phonons nothing is absorbed between the two.", "The transition across r²SCAN's least direct gap, at a point near k = (1, 0.33, 0), is weak: its Kane energy 2|p|²/m is 0.12 eV, as a mean over polarisations. The first transition at that point whose mean Kane energy is 1 eV or more lies 0.97 eV higher. But absorption is strong just above that gap, so the transition across the least direct gap doesn't describe the edge.", "The polarisations' onsets lie close together: their spread, from where one reaches 1 per μm to where all do, is 0.06 eV.", "Up to 11 eV, the mean ε₂, smoothed by 0.1 eV, has peaks of 4.0 at 4.9 eV, 6.0 at 7.3 eV and 4.3 at 9.8 eV.", "Spin–orbit coupling, which is left out, narrows the least direct gap by 0.10 eV, and may move the onsets by as much."]}, "run_times": {"this_property": ["HSE06 single point with band energies (26 atoms, 20 k-points, bands at 6 k-points): 25 s on 16 vCPUs (AMD EPYC).", "r²SCAN single point with independent-particle optics (26 atoms, 48 k-points, 24-point k-mesh for the optics, 201 bands, k·p interpolation between the k-points): 1.7 min on 4 vCPUs (AMD EPYC).", "r²SCAN single point with independent-particle optics (26 atoms, 48 k-points, 1 k-point for the optics, 60 empty bands): 35 s on 4 vCPUs (AMD EPYC).", "Together these used 16 vCPU-minutes."]}}